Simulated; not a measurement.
{"formula": "CuMgBr4", "space_group": "C2/m", "property": "refractive index and optical absorption", "method": {"name": "r²SCAN+rVV10 by independent particles, moved to HSE06's gap, without excitons, local fields, phonons or spin–orbit coupling", "program": "dft", "known_error": "We have no test on magnets, and in our tests on 54 other crystals with direct gaps over 1.2 eV, it missed the refractive index measured below the gap by 3% on average."}, "notes": ["The onsets share the error of HSE06's gap. In our tests on 44 magnetic insulators of 3d metals, HSE06 missed the measured gap, mostly an edge of absorption, by 0.7 eV on average, and was usually too wide.", "The remaining notes are on the crystal's structure and ground state.", "Without a U, the gap in r²SCAN+rVV10 of a compound with moments on an open d shell can be several times too narrow.", "r²SCAN+rVV10 can choose the wrong magnetic order, or give one to a crystal that really has none."], "caution": "Some of these results are doubtful; see the notes after them.", "values": {"refractive_index_at_long_wavelengths": 2.19, "electronic_permittivity": 4.8, "refractive_index_at_589_nm": 2.09, "refractive_index_at_589_nm_by_polarisation": {"at 41° from a": 1.5, "along b": 2.01, "at 16° from c": 2.76}, "birefringence_at_long_wavelengths": 0.117, "birefringence_at_589_nm": 1.258, "abbe_number": null, "onset_of_direct_absorption_at_1_per_μm_eV": 1.65, "onset_above_band_gap_eV": 0.18, "onset_of_direct_absorption_at_10_per_μm_eV": 1.85, "direct_absorption_at_589_nm_per_μm": 9.0, "efficiency_of_an_ideal_solar_cell_0.5_μm_thick_by_direct_absorption_percent": 25.9}, "structure": {"cell": {"a": 13.668, "b": 3.844, "c": 6.359, "beta": 115.49}, "sites": [["Cu", "2a", 0, 0, 0], ["Mg", "2d", 0, 0.5, 0.5], ["Br", "4i", 0.1168, 0, 0.7984], ["Br", "4i", 0.3777, 0, 0.7157]], "relaxed_in": "r²SCAN+rVV10", "starting_structure": "a calculated one from the Alexandria database"}, "ground_state": {"method": "r²SCAN+rVV10", "program": "dft", "energy_above_hull_meV_per_atom": 40, "magnetic_order": "antiferromagnetic", "kind_of_order_is_decided_in_this_method": false}, "notes_on_the_results": {"notes": ["Every transition is moved up by 1.40 eV, which makes the least direct gap 1.63 eV, as in HSE06. The band gap in HSE06 is 1.47 eV, and without phonons nothing is absorbed between the two.", "The transition across r²SCAN+rVV10's least direct gap is forbidden or nearly so: its Kane energy 2|p|²/m is under 0.01 eV. No transition at that point up to 3.0 eV higher has a mean Kane energy of 1 eV.", "Some polarisation reaches 1 per μm at 1.63 eV, and at 1.81 eV all of them do, a spread of 0.18 eV. The first polarisation lies along b and the last at 32° from a, 90° apart.", "Up to 9 eV, the mean ε₂, smoothed by 0.1 eV, has peaks of 3.1 at 1.9 eV, 3.3 at 2.5 eV, 2.8 at 3.1 eV and 1.4 at 4.6 eV.", "Light of 589 nm lies above the direct gap, so the index there is the real part of a complex one, which we haven't tested and which can change fast with the wavelength. The mean index doesn't rise from 656 nm to 486, where it is 2.65 and 2.21, so it has no Abbe number.", "The mean indices, the absorption, its onsets and the efficiency are from n and k averaged over the three principal polarisations, whose permittivities are the eigenvalues of the complex tensor. The electronic permittivity is the mean of those eigenvalues in the static limit, and so needn't be the mean index squared. At 589 nm the three polarisations have indices of 1.51, 2.01 and 2.75, and coefficients 4πk/λ of 10, 14 and 2.6 per μm. The onsets that are given for single polarisations are for linear ones, which needn't be these. Where the polarisations differ much, a real film or powder can be far from their mean, depending on its grains' size and orientation.", "Sunlight (AM1.5G) offers 30.0 mA/cm² above the band gap of 1.47 eV, of which a film 500 nm thick on a mirror, with no reflection at its front, absorbs 24.1 by direct transitions. With only the radiative loss of a perfect absorber with that gap, a film's efficiency would be 25.9%. That is as uncertain as the absorption near the edge.", "The shift exceeds the gap that it corrects, so the strength of the absorption near the edge is uncertain. Where that absorption is strong, the index is uncertain too, even at long wavelengths. In a magnet one shift for all transitions is crude, and those within an ion's own shell, which colour many such crystals, are missing. Local fields would lower the index and the absorption most for light polarised perpendicular to its layers. In our tests on four layered semiconductors, that index less the one within the layers was 0.2 to 0.6 too high, so a large birefringence may be half the real one, and a small one many times too small or of the wrong sign.", "The remaining notes are on the crystal's structure and ground state.", "The magnetic order is undecided, since the lowest states are too close to rank with confidence."]}, "run_times": {"this_property": ["HSE06 single point with band energies (12 atoms, 36 k-points, bands at 7 k-points, spin-polarised): 36 s on 16 vCPUs (Intel Xeon).", "r²SCAN+rVV10 single point with independent-particle optics (12 atoms, 384 k-points, 113 bands, k·p interpolation between the k-points, spin-polarised): 2.2 min on 16 vCPUs (Intel Xeon).", "r²SCAN+rVV10 single point with independent-particle optics (12 atoms, 384 k-points, 1 k-point for the optics, 16 empty bands, spin-polarised): 71 s on 16 vCPUs (Intel Xeon).", "Together these used 64 vCPU-minutes."]}}